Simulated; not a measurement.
{"formula": "SrPdAgAs2", "space_group": "P4/nmm", "property": "electric field gradients and quadrupole couplings", "method": {"name": "r²SCAN", "program": "dft", "known_error": "In our tests on 74 crystals, 83 quadrupole couplings of various elements lay typically 10% from the measured ones, and within 25% four times in five, though small ones can be far off."}, "notes": ["The gradients are for atoms at rest. Vzz is the tensor's principal value of largest size. A coupling is the size of eQVzz/h, for the isotope's tabulated quadrupole moment Q (Stone, IAEA, INDC(NDS)-0833, 2021). A site's number counts its element's sites in the structure's order."], "caution": "Some of these results are doubtful; see the notes after them.", "structure": {"origin_choice": 2, "cell": {"a": 4.479, "c": 10.491}, "sites": [["Sr", "2c", 0.25, 0.25, 0.2583], ["Pd", "2c", 0.25, 0.25, 0.6123], ["Ag", "2a", 0.75, 0.25, 0], ["As", "2b", 0.75, 0.25, 0.5], ["As", "2c", 0.25, 0.25, 0.851]], "relaxed_in": "r²SCAN", "starting_structure": "a calculated one from the Open Quantum Materials Database"}, "values": {"sites": {"Sr": {"Vzz_1e21_V_per_m2": 1.7, "asymmetry": 0.0, "isotope": "87Sr", "quadrupole_coupling_size_MHz": 12.5, "highest_NQR_line_MHz": 2.08}, "Pd": {"Vzz_1e21_V_per_m2": null}, "Ag": {"Vzz_1e21_V_per_m2": -0.36, "asymmetry": 0.0}, "As1": {"Vzz_1e21_V_per_m2": -12.3, "asymmetry": 0.0, "Vzz_axis": "along c", "isotope": "75As", "quadrupole_coupling_size_MHz": 92.5, "highest_NQR_line_MHz": 46.3}, "As2": {"Vzz_1e21_V_per_m2": 2.12, "asymmetry": 0.0, "Vzz_axis": "along c (towards a neighbouring Pd)", "isotope": "75As", "quadrupole_coupling_size_MHz": 16.0, "highest_NQR_line_MHz": 7.98}}}, "ground_state": {"method": "r²SCAN", "program": "dft", "energy_above_hull_meV_per_atom": 5, "magnetic_order": "none"}, "notes_on_the_results": {"notes": ["In 10²¹ V/m², Vzz comes out as −3.46 (asymmetry 0.00) at Pd. That isn't given as a value, since it's what is left of large parts that cancel, on which our codes have disagreed.", "At As2, a coarser mesh of k-points changes the gradient by 7%.", "By Löwdin's projections, As1's p orbital along the axis of Vzz holds 1.30 electrons, and the two across it 1.10 each on average; As2's p orbital along the axis of Vzz holds 1.30 electrons, and the two across it 1.35 each on average. These counts move charge from anions to cations, so they compare only between sites with like neighbours, and to about 0.03 electron. In our tests such counts followed large changes of a gradient, but not always those of about 10%.", "At Sr and Ag, a coarser mesh of k-points may change the gradient by up to a quarter, or by 0.04 × 10²¹ V/m² where it is small."]}, "run_times": {"this_property": ["r²SCAN single point with electric field gradients (10 atoms, 1,960 k-points): 17 s on 16 vCPUs (AMD EPYC).", "r²SCAN single point with electric field gradients (10 atoms, 864 k-points): 33 s on 4 vCPUs (AMD EPYC).", "r²SCAN single point (10 atoms, 432 k-points): 29 s on 4 vCPUs (AMD EPYC).", "Together these used 8.7 vCPU-minutes."]}}